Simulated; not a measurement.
{"formula": "Hf2AuAl3", "space_group": "Fmmm", "property": "Bader charges", "method": {"name": "r²SCAN, with Bader's analysis of the density", "program": "our DFT code", "known_error": "In our tests on over 100 crystals, our DFT code's and VASP's mean charges of an element differed by 0.01 e in the median, and by about 0.3 e at most, in perchlorates, where our DFT code's match a calculation with all the electrons."}, "notes": ["Sites are numbered by element in the order of the structure's list, and are given only where an element's atoms differ by 0.05 e or more.", "A Bader charge is not an oxidation state: in a salt it's usually smaller, and in an alloy it also counts how the atoms share the space.", "Our own script averages the atoms' charges, and gives any maximum of the density on a bond between two like atoms of a non-metal or metalloid to those atoms.", "Electrons between the atoms, as in an electride, count as an atom's unless the density has a maximum there.", "The values leave out spin–orbit coupling."], "values": {"mean_charges_e": {"Hf": 1.19, "Au": -2.57, "Al": 0.07}, "charges_of_unlike_sites_e": {"Hf1": 1.27, "Hf2": 1.11, "Al1": 0.25, "Al2": -0.03}, "mean_basin_volumes_Å3": {"Hf": 15.8, "Au": 28.0, "Al": 15.5}}, "structure": {"cell": {"a": 6.182, "b": 8.885, "c": 15.466}, "sites": [["Hf", "8f", 0.25, 0.25, 0.25], ["Hf", "8g", 0.2461, 0, 0], ["Au", "8i", 0, 0, 0.3332], ["Al", "8i", 0, 0, 0.1677], ["Al", "16m", 0, 0.2473, 0.4163]], "relaxed_in": "r²SCAN", "starting_structure": "a calculated one from the Alexandria database"}, "ground_state": {"method": "r²SCAN", "program": "our DFT code", "energy_above_hull_meV_per_atom": 71, "magnetic_order": "none"}, "notes_on_the_results": {"notes": ["The remaining notes are on the crystal's structure and ground state.", "The crystal lies 71 meV per atom above another structure of this formula, one from the Materials Project in space group R-3m."]}, "run_times": {"this_property": ["Our DFT code, r²SCAN single point with Bader charges (12 atoms, 504 k-points): 23 s on 16 vCPUs (Intel Xeon)."]}}